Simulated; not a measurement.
{"property": "capture of carriers at a defect's level", "host": "4H-SiC", "formula": "SiC", "space_group": "P6_3mc", "defect": "Mg on a site of Si next to an interstitial F", "symbol": "Mg_Si–F_i", "level": "(-2/-3)", "lies_on": "the hexagonal site of Si", "series": ["Capture at the levels of Mg_Si–F_i in 4H-SiC", "Capture at the (-2/-3) level of Mg_Si in 4H-SiC, alone and with a neighbouring defect", "Capture at the (-2/-3) level of F_i in 4H-SiC, alone and with a neighbouring defect"], "method": "Every value is calculated by DFT, and not measured, in our plane-wave PAW DFT code. Each is under its method's name: the screened hybrid HSE06; DD-r²SCAN, which is r²SCAN with a share of 1/ε∞ = 0.151 of unscreened exact exchange; the middle-range hybrid HISS; or plain r²SCAN, whose gap is too narrow. The cell has 160 sites, on r²SCAN's lattice, with a shifted 2×2×2 k-mesh and smooth cutoffs centred on 510 eV (HSE06 and HISS) and 570 eV (DD-r²SCAN and r²SCAN). Each charge's start came from a search of many sites, shapes and spins in r²SCAN and HSE06, on an earlier build. HSE06 relaxed those starts. To find two states that a downhill path joins, one charge's structure is then given the other charge and relaxed. Each method relaxed both states at those spins, and followed each along the line through the minima, with closed shells kept unpolarised. Lower electronic states were searched for at both minima's structures, and not at the other points. The points take a looser SCF tolerance than the default, which moved a test's energy by under 0.2 meV. Where the carrier leaves its orbital on the defect, the difference of the two curves is extended as a straight line. Levels have Kumagai and Oba's correction (Phys. Rev. B 89, 195205), and count from that method's own band edges. The ions beyond the cell are added, as a second vibration that a point charge displaces, to the relaxation energies, Huang–Rhys factors, light, barriers and cross-sections. Cross-sections follow Alkauskas, Yan and Van de Walle (Phys. Rev. B 90, 075202), on each method's anharmonic curves. All take HSE06's electron–phonon coupling with the bands within 26 meV of the edge, uncorrected for the cell's charge, and a point charge's Sommerfeld factor at HSE06's harmonic mean mass. That analysis is by our own code. There is no spin–orbit coupling, dispersion term, vibrational entropy or narrowing of the gap by vibrations.", "lab_check": {"result": "This kind missed most of the marks that were set before it was compared with measurements. Only its levels passed. The figures are HSE06's, mostly for Si, Ge and GaN, and no gate oxide or silicon nitride was checked.", "levels": "Passed in HSE06 and DD-r²SCAN, and missed in the other two. 55 of 57 were found, and missed by 0.13 eV on average (10% of the gap), and by up to 0.67. DD-r²SCAN's missed by 0.13, HISS's by 0.18 and r²SCAN's by 0.28. Differences within a host missed by 0.14 eV, which is 90% of their mean size, though those over 0.2 eV had the right sign in 93% of pairs. The only three in oxides (Ga₂O₃ and ZnO) were all about 0.4 eV too shallow (34 to 71% of their depth). HSE06's gaps of GaN and AlN are 8% too narrow, and the other hybrids' 5 to 16% too wide. Oxides' gaps may be further off.", "relaxation_energies": "Missed. 20 were too large by 0.17 eV on average (53% of the measured mean), as an offset and not a factor, and the other hybrids' were larger still. In GaN about 0.07 eV of that comes from how the measured ones are defined. Changes within a host were good to 28%, and those over 0.1 eV had the right sign in 96% of pairs. Ten phonon energies were 37% too low, largely as they leave out the ions beyond the cell.", "light": "Missed. All 16 energies were too low, by 0.45 eV on average (17%; DD-r²SCAN's missed by 12% and HISS's by 11%) and by up to 1.3 in ZnO, though changes over 0.2 eV within a host all had the right sign. Ten widths in GaN were within 11% on average, but their order was unreliable.", "cross_sections": "Missed badly. 30 of 44 got a value. The 16 that release under three times their relaxation energy were off by a median factor of 10, and by up to 10⁵. The other 14 were off by a median factor of about 6,000, and by up to 10¹⁰ or more, nearly all too low, as were all 7 at attractive centres.", "barriers": "Missed. The cross-sections' own had a value for only 11, which missed by 0.02 eV on average, or as much as their size. Of the 16 classical barriers on the curves, 8 were under 0.1 eV, and the rest were 0.12 to 2.3 eV. So a high barrier or a small cross-section here doesn't show that the real capture is slow."}, "known_error": "A random sample, of 69 levels of 25 defects, was repeated in HSE06 in a cell about twice as large, at one k-point. In gaps over 2 eV the levels moved by 0.3% of the gap on average, the relaxation energies by 1.5% of their mean and the barriers by 5% of theirs. In narrower gaps those were 1.3%, 7% and 27%, the last mostly in a few cases. Cross-sections typically moved under twofold, but at worst by over 10⁵ (in Ge). By the later, fuller set of those repeats, about one in nine distances between the minima, and one in seven Huang–Rhys factors, moved by 10% or more. Searching 26 crossings in all coordinates changed their barriers by about 20% of their mean, and lowered 5 by over 0.1 eV. In a small cell, VASP's HSE06 repeated 172 sums of the two relaxation energies to 0.3% of their mean in the wider gaps, and to 0.5% in the narrower. In one more it ended in another electronic state, and was 55% higher. A barrier that rests on an extended curve is rough. Searching 61 defects again, with three times the random moves, found a lower state at 7 of their 183 stable charges (4%).", "definitions": "Q is the mass-weighted distance along the straight line from the higher charge's minimum (x = 0) to the lower's (x = 1). A charge's relaxation energy is its energy at the other's structure above its own minimum. Its phonon energy is from the cell's curvature along Q about that minimum, and its Huang–Rhys factor counts the phonons in its relaxation. A barrier on the curves is the least classical energy at which the two states meet, with the carrier at its band's edge. Tunnelling or a crossing off the line can make a real activation energy far lower, and a repulsive centre's field adds to it. Marcus's is (released − λ)²/4λ, for the mean relaxation energy λ, where the two are within twofold. A capture is inverted if it releases more than the final charge's relaxation energy. Light's energies are vertical ones, between the level and that band's edge. They're given where they lie in the gap and both charges keep the carrier on the defect, and don't show that it glows. A width is at half height, for a Gaussian. It takes one vibration along the line for all those in the cell, and so is narrower than they would give wherever soft and stiff ones both take part. A cross-section is for direct capture by many phonons alone, into one final structure, and is the coefficient over √(3kT/m), with the density-of-states mass. It leaves out capture through excited or hydrogen-like states, other vibrations, Auger capture and light, so a real one can be far larger. The carrier is taken to be in its band, though many oxides trap holes by themselves. A host's atom between the sites, with an empty site beside it, has sometimes just swung aside by about 1 Å, with its bonds whole. A small v is a vacancy.", "notes_with_values_in_HSE06_unless_they_name_another_method": ["Some of these results are doubtful; see the notes after them."], "band_gap_eV": {"HSE06": 3.14, "DD-r²SCAN": 3.5, "HISS": 3.68, "r²SCAN": 2.61}, "level_above_valence_band_eV": {"HSE06": 2.11, "DD-r²SCAN": 2.3, "HISS": 2.48, "r²SCAN": 1.78}, "distance_between_the_minima_u½Å": {"HSE06": 1.36, "DD-r²SCAN": 1.37, "HISS": 1.45, "r²SCAN": 1.28}, "longest_move_of_an_atom_Å": {"HSE06": 0.18, "DD-r²SCAN": 0.18, "HISS": 0.19, "r²SCAN": 0.17}, "part_of_each_relaxation_energy_from_ions_beyond_the_cell_eV": 0.09, "states": [{"charge": -2, "net_spin_μB": 1, "structure_in_HSE06": "One Mg lies on a 4-fold site of Si, with 1 F at 1.84 Å and 4 C at 2.03 to 2.42 Å. One F lies between the sites, with 2 Si at 1.78 to 1.99 Å, 1 Mg at 1.84 Å and 3 C at 2.27 to 2.31 Å. Those two atoms are 1.84 Å apart.", "relaxation_energy_eV": {"HSE06": 0.58, "DD-r²SCAN": 0.62, "HISS": 0.7, "r²SCAN": 0.43}, "phonon_energy_meV": {"HSE06": 47, "DD-r²SCAN": 48, "HISS": 48, "r²SCAN": 47}, "Huang_Rhys_factor": {"HSE06": 11.0, "DD-r²SCAN": 12.0, "HISS": 14.0, "r²SCAN": 8.0}}, {"charge": -3, "net_spin_μB": 0, "structure_in_HSE06": "One Mg lies on a 4-fold site of Si, with 1 F at 1.88 Å and 4 C at 2.06 to 2.16 Å. One F lies between the sites, with 2 Si at 1.84 Å, 1 Mg at 1.88 Å and 6 C at 2.28 to 2.38 Å. Those two atoms are 1.88 Å apart.", "relaxation_energy_eV": {"HSE06": 0.73, "DD-r²SCAN": 0.76, "HISS": 0.84, "r²SCAN": 0.67}, "phonon_energy_meV": {"HSE06": 58, "DD-r²SCAN": 59, "HISS": 59, "r²SCAN": 58}, "Huang_Rhys_factor": {"HSE06": 12.0, "DD-r²SCAN": 12.0, "HISS": 13.0, "r²SCAN": 11.0}}], "electron_capture": {"reaction": "Mg_Si–F_i(-2) + e⁻ → Mg_Si–F_i(-3)", "centre": "repulsive", "energy_released_eV": {"HSE06": 1.03, "DD-r²SCAN": 1.21, "HISS": 1.2, "r²SCAN": 0.83}, "barrier_on_the_curves_eV": {"HSE06": 0.03, "DD-r²SCAN": 0.06, "HISS": 0.04, "r²SCAN": 0.01}, "Marcus's_barrier_eV": {"HSE06": 0.05, "DD-r²SCAN": 0.1, "HISS": 0.06, "r²SCAN": 0.04}, "emitted_light_eV": {"HSE06": 0.29, "DD-r²SCAN": 0.44, "HISS": 0.36, "r²SCAN": 0.16}, "absorbed_light_that_frees_the_carrier_eV": {"HSE06": 1.61, "DD-r²SCAN": 1.82, "HISS": 1.9, "r²SCAN": 1.25}, "direct_multiphonon_cross_section_at_300_K_cm²": {"HSE06": 1.5e-20, "DD-r²SCAN": 1.2e-20, "HISS": 1.3e-20}, "its_range_among_the_hybrids_in_decades": 0.1, "in_HSE06": {"coupling_eV_per_u½Å": 0.028, "coupling_taken_at": "Mg_Si–F_i(-2)", "Sommerfeld_factor_at_300_K": 0.00034, "coefficient_at_300_K_cm³_per_s": 2.9e-13, "cross_section_cm²": {"150 K": 1.1e-21, "450 K": 5e-20}, "its_activation_energy_near_300_K_eV": 0.09}}, "hole_capture": {"reaction": "Mg_Si–F_i(-3) + h⁺ → Mg_Si–F_i(-2)", "centre": "attractive", "energy_released_eV": {"HSE06": 2.11, "DD-r²SCAN": 2.3, "HISS": 2.48, "r²SCAN": 1.78}, "barrier_rests_on_an_extended_curve_in": "HSE06, DD-r²SCAN, HISS and r²SCAN", "Marcus's_barrier_eV": {"HSE06": 0.81, "DD-r²SCAN": 0.94, "HISS": 0.95, "r²SCAN": 0.69}, "emitted_light_eV": {"HSE06": 1.53, "DD-r²SCAN": 1.68, "HISS": 1.78, "r²SCAN": 1.35}, "its_width_at_0_K_eV": {"HSE06": 0.4, "DD-r²SCAN": 0.42, "HISS": 0.46}, "absorbed_light_that_frees_the_carrier_eV": {"HSE06": 2.85, "DD-r²SCAN": 3.06, "HISS": 3.32, "r²SCAN": 2.45}, "doubts_on_the_cross_section": "In HSE06 the capture releases over three times its relaxation energy, where one vibration gives far too little, and other routes usually take over. An attractive centre often captures much faster through its hydrogen-like states.", "direct_multiphonon_cross_section_at_300_K_cm²": {"HSE06": 4.3e-20, "DD-r²SCAN": 4.9e-21, "HISS": 4.9e-21, "r²SCAN": 1.5e-18}, "its_range_among_the_hybrids_in_decades": 0.9, "in_HSE06": {"coupling_eV_per_u½Å": 0.094, "coupling_taken_at": "Mg_Si–F_i(-2)", "Sommerfeld_factor_at_300_K": 40.0, "coefficient_at_300_K_cm³_per_s": 3.9e-13, "cross_section_cm²": {"150 K": 3.7e-20, "450 K": 1.1e-19}, "its_activation_energy_near_300_K_eV": 0.04}}, "agreement_between_methods": {"the_level_lies": {"in the gap's upper half": "HSE06, DD-r²SCAN, HISS and r²SCAN"}, "the_lower_barrier_on_the_curves_is": {"the electron's": "HSE06, DD-r²SCAN, HISS and r²SCAN"}, "the_electron's_capture_is": {"inverted": "HSE06, DD-r²SCAN, HISS and r²SCAN"}, "the_hole's_capture_is": {"inverted": "HSE06, DD-r²SCAN, HISS and r²SCAN"}, "range_of_λ_among_the_hybrids_as_percent_of_its_mean": 16}, "atoms_in_HSE06": {"orbital_that_takes_the_carrier": "By Löwdin's projections at x = 0.5 and one k-point, which can make like atoms differ, it has 60% on C4 (mostly p), 6% on C9 (mostly p) and 6% on C8 (mostly p), and 5% on the half of the atoms that is furthest from the defect.", "bonds_and_near_distances_that_change_most_Å_from_-2_to_-3": ["C4–Mg1 2.417 → 2.153", "Si2–F1 1.989 → 1.844", "Si1–F1 1.779 → 1.842", "Si3–C4 1.821 → 1.772", "Si4–C4 1.827 → 1.778", "Mg1–F1 1.836 → 1.879"], "columns": "atom | place at x = 0, in Å from the defect's middle | move to x = 1, in Å | moments at x = 0 and 1, in μB | Bader charges likewise", "nearest_atoms": ["F1 | -0.12 0.88 0.23 | 0.13 0.08 0.10 | 0.05 0.00 | -0.96 -0.98", "Si1 | -1.50 1.89 -0.24 | 0.01 -0.06 -0.02 | 0.03 0.00 | 2.93 2.90", "Si2 | 1.54 1.85 -0.28 | -0.02 -0.02 0.02 | 0.00 0.00 | 2.88 2.90", "C1 | -0.01 -2.77 -0.97 | 0.01 0.00 0.01 | 0.02 0.00 | -2.90 -2.91", "C2 | 0.01 -0.84 1.88 | 0.01 0.00 -0.01 | 0.01 0.00 | -2.85 -2.85", "C3 | 1.79 0.16 -1.01 | 0.00 -0.01 -0.01 | 0.01 0.00 | -2.87 -2.87", "C4 | -1.87 0.22 -1.06 | 0.10 -0.08 0.04 | 0.52 0.00 | -2.33 -2.87", "C5 | 0.01 2.85 -0.94 | -0.01 -0.01 -0.01 | 0.00 0.00 | -2.83 -2.83", "C6 | -1.59 1.91 1.68 | 0.01 -0.01 -0.01 | 0.00 0.00 | -2.81 -2.81", "Si3 | -3.12 -0.82 -0.25 | 0.03 0.04 -0.04 | 0.05 0.00 | 2.86 2.87", "Si4 | -1.54 0.09 -2.85 | -0.03 0.00 0.07 | 0.05 0.00 | 2.88 2.88", "C8 | -3.09 1.00 -3.44 | -0.01 0.00 -0.02 | 0.04 0.00 | -2.83 -2.87", "C9 | -4.65 0.10 -0.89 | -0.02 -0.01 0.00 | 0.04 0.00 | -2.84 -2.88"]}, "curves_in_HSE06": {"columns": "x | Q in u½Å | the cell's energy in eV above its own minimum, of Mg_Si–F_i(-2) | of Mg_Si–F_i(-3). Brackets mark a point that the curve leaves out, as one charge's electrons are changing their state there or before it, and a dash one that wasn't obtained.", "points": ["-2.39 | -3.26 | 2.586 | (5.097)", "-1.12 | -1.53 | 0.593 | 2.489", "-0.53 | -0.73 | 0.137 | 1.408", "0.00 | 0.00 | 0.000 | 0.643", "0.25 | 0.34 | 0.031 | 0.374", "0.50 | 0.68 | 0.124 | 0.172", "0.75 | 1.02 | 0.279 | 0.045", "1.00 | 1.36 | 0.496 | 0.000", "1.45 | 1.97 | (0.644) | 0.159", "1.86 | 2.53 | – | 0.628", "2.25 | 3.06 | – | 1.433", "2.63 | 3.58 | – | 2.641"]}, "host_crystal": {"primitive_cell_Å": ["3.0779 0.0000 0.0000", "-1.5390 2.6655 0.0000", "0.0000 0.0000 10.0772"], "supercell_matrix": [[0, 4, 0], [2, -1, -1], [-5, -2, 0]], "nearest_image_Å": 12.3, "means_over_directions_in_r²SCAN": {"optical_permittivity": 6.64, "static_permittivity": 10.0, "mean_longitudinal_optical_phonon_meV": 121}, "masses_of_one_band_and_valley_in_HSE06": {"electron": {"density_of_states": 0.35, "harmonic_mean": 0.34}, "hole": {"density_of_states": 1.6, "harmonic_mean": 0.68}}}, "notes_on_the_results": {"notes_with_values_in_HSE06_unless_they_name_another_method": ["Mg_Si–F_i(-2) is never the lowest charge (a negative U), by at least 0.19 eV: -1 and -3 are equal at 2.30 eV from the valence band's edge, though their lowest states and its own aren't all on one kind of site.", "In the search for starts this pair at -3 lay above its separated parts at every Fermi level, so there it isn't bound, and would last only while they can't move.", "In r²SCAN the carrier changes its orbital on the defect between the minima. The curves keep to one orbital, so barriers beyond that change are less sure."]}, "run_times": ["HSE06 relaxation and search for lower electronic states in our DFT code, 3 runs (161 atoms): 26 to 30 s each on one H100.", "HSE06 in our DFT code: both charges' relaxations, the points of both curves, and the searches for lower electronic states (161 atoms): 240 s on one H100.", "HSE06 relaxation of the perfect supercell, and band edges in the primitive cell, in our DFT code (160 atoms): 17 s on one H200.", "HSE06 electron–phonon couplings with the band edges in our DFT code (161 atoms): 106 s on one H100.", "DD-r²SCAN in our DFT code: both charges' relaxations, the points of both curves, and the searches for lower electronic states (161 atoms): 304 s on one H100.", "DD-r²SCAN relaxation of the perfect supercell, and band edges in the primitive cell, in our DFT code (160 atoms): 17 s on one H200.", "HISS in our DFT code: both charges' relaxations, the points of both curves, and the searches for lower electronic states (161 atoms): 259 s on one H100.", "HISS relaxation of the perfect supercell, and band edges in the primitive cell, in our DFT code (160 atoms): 24 s on one H200.", "r²SCAN in our DFT code: both charges' relaxations, the points of both curves, and the searches for lower electronic states (161 atoms): 1,520 s on 32 vCPUs (AMD EPYC 9755).", "r²SCAN relaxation of the perfect supercell, and band edges in the primitive cell, in our DFT code (160 atoms): 28 s on 32 vCPUs (AMD EPYC)."]}